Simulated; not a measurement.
{"formula": "BeH2", "space_group": "Ibam", "property": "relaxed structure and ground state", "method": {"name": "revPBE", "program": "dft", "in_general": "The crystal is relaxed with density functional theory in a plane-wave PAW code, using revPBE, a GGA functional, with spin. DFT starts from a learned potential's guess (PET-MAD or PET-OMat) where that lies near the starting structure, and from the starting structure too where the guess goes far. A few collinear magnetic orders are tried wherever a moment survives, and the relaxation keeps the starting symmetry unless such an order lowers it. All this is at 0 K, for perfectly ordered crystals, without zero-point energy, spin–orbit coupling, a Hubbard U or long-range dispersion forces."}, "values": {"volume_Å3_per_atom": 8.45, "density_g_per_cm3": 0.72, "formation_energy_eV_per_atom": -0.006, "band_gap_eV": 5.75, "least_direct_gap_eV": 5.75, "magnetic_order": "none"}, "structure": {"cell": {"a": 4.291, "b": 9.148, "c": 7.748}, "sites": [["Be", "4a", 0, 0, 0.25], ["Be", "8j", 0.1201, 0.1673, 0], ["H", "8j", 0.2107, 0.8038, 0], ["H", "16k", 0.2147, 0.0874, 0.1512]], "relaxed_in": "revPBE", "starting_structure": "a measured one from the Crystallography Open Database", "before_relaxation": {"space_group": "Ibam", "cell": {"a": 4.16, "b": 9.082, "c": 7.707}, "sites": [["Be", "4a", 0, 0, 0.25], ["Be", "8j", 0.1253, 0.1699, 0], ["H", "8j", 0.2177, 0.8055, 0], ["H", "16k", 0.1949, 0.0895, 0.1515]]}}, "measured": ["Measured at an unlisted temperature: a = 4.160 Å, b = 9.082 Å and c = 7.707 Å (Smith et al., Solid State Communications 67, 491, 1988; COD 1540992). The relaxed volume is 4.5% larger. In the measured cell, the relaxed fractional coordinates put every atom within 0.09 Å of its measured place."], "notes_on_the_results": {"notes": ["Relaxed BeH₂: space group Ibam, 18 atoms in the primitive cell, 8.45 Å³ per atom, 0.72 g/cm³", "Neighbours: Be1 has 4 H at 1.44 Å [BeH₄ tetrahedron, angles 100 to 116°]. Be2 has 4 H at 1.44 Å [BeH₄ tetrahedron]. H1 has 2 Be at 1.44 Å (131° apart). H2 has 2 Be at 1.44 Å (122° apart). The shortest Be–Be distance is 2.52 Å.", "Formation energy: −0.006 eV per atom, from hcp Be (space group P6_3/mmc) and H₂ molecules.", "Magnetism: no moments survive from a start with parallel spins.", "Band gap (revPBE): 5.75 eV, direct, at the zone-boundary point k = (0, 1, 0). Here k is in the reciprocal axes of the conventional cell."]}, "run_times": {"this_calculation": ["revPBE single point, 2 runs (18 atoms): 8 s (81 k-points, spin-polarised) and 21 s (288 k-points) on 4 vCPUs (Intel Xeon).", "revPBE relaxation (18 atoms, 81 k-points, 8 steps): 9 s on 4 vCPUs (Intel Xeon).", "revPBE single point with band energies, 2 runs (18 atoms, 72 k-points): 3 s (bands at 4 k-points) and 4 s (bands at 76 k-points) on 4 vCPUs (AMD EPYC).", "Together these used 3.0 vCPU-minutes."]}}